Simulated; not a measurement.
{"formula": "La3IrGe3", "space_group": "C2/m", "property": "electric field gradients and quadrupole couplings", "method": {"name": "r²SCAN", "program": "dft", "known_error": "These runs use the DFT code's usual PAW data, as the ground state did."}, "notes": ["The gradients are for atoms at rest. Vzz is the tensor's principal value of largest size. A coupling is the size of eQVzz/h, for the isotope's tabulated quadrupole moment Q (Stone, IAEA, INDC(NDS)-0833, 2021). A site's number counts its element's sites in the structure's order.", "Spin–orbit coupling is left out, which can move the gradients at and beside Ir. In our tests it moved some heavy elements' by next to nothing, and Bi's in Bi₂Se₃ by over half.", "The gradients are those of the magnetic state, whose order, uneven filling of the orbitals or slight distortion can give a site a gradient or an asymmetry that the structure's symmetry forbids. Where it makes a site's atoms differ, the largest is given. An NQR line leaves out the hyperfine field of that order, which would split it.", "The remaining notes are on the crystal's structure and ground state.", "r²SCAN can give a metal moments that are too large, or that the real one lacks, and can choose the wrong order."], "caution": "Some of these results are doubtful; see the notes after them.", "values": {"sites": {"La1": {"Vzz_1e21_V_per_m2": -10.1, "asymmetry": 0.41, "isotope": "139La", "quadrupole_coupling_size_MHz": 50.1, "highest_NQR_line_MHz": 10.6}, "La2": {"Vzz_1e21_V_per_m2": 2.96, "asymmetry": 0.84, "isotope": "139La", "quadrupole_coupling_size_MHz": 14.7, "highest_NQR_line_MHz": 2.92}, "La3": {"Vzz_1e21_V_per_m2": 6.39, "asymmetry": 0.09, "isotope": "139La", "quadrupole_coupling_size_MHz": 31.8, "highest_NQR_line_MHz": 6.82}, "Ir": {"Vzz_1e21_V_per_m2": 15.0, "asymmetry": 0.13, "Vzz_axis": "towards a neighbouring Ge", "isotope": "191Ir", "quadrupole_coupling_size_MHz": 297, "highest_NQR_line_MHz": 149}, "Ge1": {"Vzz_1e21_V_per_m2": 11.6, "asymmetry": 0.07, "isotope": "73Ge", "quadrupole_coupling_size_MHz": 55.1, "highest_NQR_line_MHz": 9.18}, "Ge2": {"Vzz_1e21_V_per_m2": -10.3, "asymmetry": 0.78, "isotope": "73Ge", "quadrupole_coupling_size_MHz": 48.8, "highest_NQR_line_MHz": 7.72}, "Ge3": {"Vzz_1e21_V_per_m2": 11.2, "asymmetry": 0.19, "isotope": "73Ge", "quadrupole_coupling_size_MHz": 53.0, "highest_NQR_line_MHz": 8.81}}}, "structure": {"cell": {"a": 11.35, "b": 4.436, "c": 14.606, "beta": 109.5}, "sites": [["La", "4i", 0.0297, 0, 0.3862], ["La", "4i", 0.1077, 0, 0.9224], ["La", "4i", 0.2447, 0, 0.2343], ["Ir", "4i", 0.2538, 0, 0.6156], ["Ge", "4i", 0.3332, 0, 0.4617], ["Ge", "4i", 0.3968, 0, 0.925], ["Ge", "4i", 0.458, 0, 0.7654]], "relaxed_in": "r²SCAN", "starting_structure": "a calculated one from the Alexandria database"}, "ground_state": {"method": "r²SCAN", "program": "dft", "energy_above_hull_meV_per_atom": 30, "magnetic_order": "ferromagnetic", "kind_of_order_is_decided_in_this_method": false}, "notes_on_the_results": {"notes": ["By Löwdin's projections in the DFT code, Ir's d orbitals hold 8.02 electrons, and dxy + dx²−y² − (dxz + dyz)/2 − dz² is −0.03, with z along the axis of Vzz. These counts move charge from anions to cations, so they compare only between sites with like neighbours, and to about 0.03 electron. A positive imbalance makes Vzz more positive, but uneven p orbitals, which aren't counted, often outweigh it.", "The gradient at Ir is less sure than the known error says.", "At La1, La2, La3, Ge1, Ge2 and Ge3, a coarser mesh of k-points may change the gradient by up to a quarter, or by 0.04 × 10²¹ V/m² where it is small.", "Where the asymmetry is near 1, Vzz's sign and axis say little.", "The remaining notes are on the crystal's structure and ground state.", "The magnetic order is undecided, since the lowest states are too close to rank with confidence."]}, "run_times": {"this_property": ["r²SCAN single point with electric field gradients (14 atoms, 576 k-points, spin-polarised): 4.3 min on 16 vCPUs (Intel Xeon).", "r²SCAN single point with electric field gradients on a coarser k-mesh as a check (14 atoms, 288 k-points, spin-polarised): 2.8 min on 16 vCPUs (Intel Xeon).", "r²SCAN single point (14 atoms, 384 k-points, spin-polarised): 2.2 min on 16 vCPUs (AMD EPYC).", "Together these used 2.5 vCPU-hours."]}}